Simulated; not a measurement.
{"formula": "TlNd(SeO4)2", "space_group": "C2/m", "property": "band gap", "method": {"name": "HSE06, without phonons or spin–orbit coupling, but for the values that name the coupling", "program": "our DFT code", "known_error": "In our tests on crystals other than halides to which it gave 4 to 6 eV, HSE06 missed 14 measured band gaps by 0.4 eV on average, nearly always too narrow, and 28 edges of absorption by as much, either way."}, "notes": ["Real 4f levels can lie within the gap, and absorb light below it.", "Coordinates of k are in the reciprocal axes of the conventional cell.", "The remaining notes are on the crystal's structure and ground state.", "Nd is calculated as trivalent, with its 4f electrons held in the core, so their moment and levels are left out. Its PAW file is pslibrary's, regenerated with an added f projector that was set by agreement with VASP.", "The ground state's values with spin–orbit coupling are our DFT code's without it, plus the changes that VASP finds in r²SCAN, since our DFT code can't add it with our PAW files that hold 4f electrons in the core."], "structure": {"cell": {"a": 9.051, "b": 5.863, "c": 8.584, "beta": 92.77}, "sites": [["Tl", "2a", 0, 0, 0], ["Nd", "2c", 0, 0, 0.5], ["Se", "4i", 0.3739, 0, 0.7264], ["O", "4i", 0.25, 0, 0.5787], ["O", "4i", 0.3046, 0, 0.8962], ["O", "8j", 0.0219, 0.2712, 0.2967]], "relaxed_in": "r²SCAN", "starting_structure": "a calculated one from the Alexandria database"}, "values": {"band_gap_eV": 5.4, "gap_type": "indirect", "valence_top_at": "zone-boundary point k = (0.5, 0.5, −0.5)", "conduction_bottom_at": "zone-boundary point k = (1, 0, −0.5)", "least_direct_gap_eV": 5.64, "least_direct_gap_at": "zone-boundary point k = (1, 0, −0.5)", "band_gap_with_spin_orbit_eV": 5.36, "least_direct_gap_with_spin_orbit_eV": 5.6}, "ground_state": {"method": "r²SCAN", "program": "our DFT code", "energy_above_hull_meV_per_atom": 1, "band_gap_eV": 4.43, "band_gap_with_spin_orbit_eV": 4.4, "magnetic_order_without_4f_moments": "none"}, "notes_on_the_results": {"notes": ["The gap with spin–orbit coupling is HSE06's, less the 0.04 eV that the coupling takes from the gap in VASP's r²SCAN on this structure. That is only an estimate. The least direct gap with it is estimated in the same way. The coupling can't be added in our DFT code, since our PAW files with 4f electrons in the core are only scalar-relativistic."]}, "run_times": {"this_property": ["Our DFT code, HSE06 single point with band energies (12 atoms, 24 k-points, bands at 2 k-points): 1.9 min on 16 vCPUs (Intel Xeon)."]}}